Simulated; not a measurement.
{"formula": "CaHfGeO5", "space_group": "C2/c", "property": "band gap", "method": {"name": "HSE06, without phonons or spin–orbit coupling, but for the values that name the coupling", "program": "dft"}, "notes": ["The change that spin–orbit coupling makes to the gap is from HSE06 made self-consistent with it."], "structure": {"cell": {"a": 6.829, "b": 9.104, "c": 7.44, "beta": 113.41}, "sites": [["Ca", "4e", 0, 0.3295, 0.25], ["Hf", "4a", 0, 0, 0], ["Ge", "4e", 0, 0.6788, 0.25], ["O", "4e", 0, 0.0838, 0.25], ["O", "8f", 0.1112, 0.2104, 0.6212], ["O", "8f", 0.1796, 0.4425, 0.9179]], "relaxed_in": "r²SCAN", "starting_structure": "a calculated one from the Alexandria database"}, "values": {"band_gap_eV": 5.62, "gap_type": "direct", "valence_top_at": "Γ", "conduction_bottom_at": "Γ", "least_direct_gap_eV": 5.62, "band_gap_with_spin_orbit_eV": 5.61, "least_direct_gap_with_spin_orbit_eV": 5.61}, "ground_state": {"method": "r²SCAN", "program": "dft", "energy_above_hull_meV_per_atom": 0, "band_gap_eV": 4.52, "band_gap_with_spin_orbit_eV": 4.51, "magnetic_order": "none"}, "notes_on_the_results": {"on_the_method": {"known_error": "In our tests on crystals other than halides to which it gave 4 to 6 eV, HSE06 missed 14 measured band gaps by 0.4 eV on average, nearly always too narrow, and 28 edges of absorption by as much, either way."}}, "run_times": {"this_property": ["HSE06 single point with band energies (16 atoms, 24 k-points, bands at 2 k-points): 21 s on 16 vCPUs (Intel Xeon).", "HSE06 single point (16 atoms, 3×3×3 k-mesh): 10 s on 16 vCPUs (AMD EPYC).", "HSE06+SOC single point (16 atoms, 3×3×3 k-mesh): 53 s on 16 vCPUs (AMD EPYC).", "Together these used 22 vCPU-minutes."]}}